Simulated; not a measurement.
{"formula": "CsY(BH4)4", "space_group": "I4_1/a", "property": "shifts of the vibrations at Γ with pressure", "method": {"name": "harmonic modes at Γ, from force constants by perturbation theory in r²SCAN, in cells with 2% less and more volume, with the shape and atoms relaxed", "program": "The DFT code, with our own scripts for the modes and their slopes", "known_error": "In our tests on 14 insulators without moments, half of 62 measured slopes, all under 10 cm⁻¹ per GPa, were met within 0.4, and nine in ten within 1.1."}, "notes": ["A Grüneisen parameter is −d ln ν/d ln V, and a slope is that times the frequency over the bulk modulus, both at zero pressure and 0 K.", "A line whose frequency is imaginary or zero is given no shift.", "Under 50 cm⁻¹ neither a Grüneisen parameter nor a slope counts as a value, since a small error in the forces can change them much.", "In our tests, two codes' Grüneisen parameters differed by up to 0.15 for lines above 170 cm⁻¹, and mostly by up to 0.4 for those from 90 to 150, and none under 90 was compared. For a line near 90 cm⁻¹ that pressure softens fast, they were −5.9 and −4.4.", "Polar modes are taken at their transverse frequencies.", "A negative frequency is an imaginary one.", "The remaining notes are on the crystal's structure and ground state.", "The gap in r²SCAN is typically 20 to 30% too narrow, by our tests."], "caution": "Some of these results are doubtful; see the notes after them.", "structure": {"origin_choice": 2, "cell": {"a": 7.576, "c": 18.629}, "sites": [["Cs", "4a", 0, 0.25, 0.125], ["Y", "4b", 0, 0.25, 0.625], ["B", "16f", 0.1124, -0.0022, 0.6962], ["H", "16f", 0.0435, 0.4712, 0.7099], ["H", "16f", 0.1203, 0.4681, 0.369], ["H", "16f", 0.1271, 0.0801, 0.9805], ["H", "16f", 0.1151, 0.446, 0.543]], "relaxed_in": "r²SCAN", "starting_structure": "a calculated one from the Materials Project"}, "values": {"highest_mode_slope_cm-1_per_GPa": null, "highest_mode_gruneisen_parameter": null, "least_gruneisen_parameter_of_modes_from_50_cm-1": null, "modes": [{"frequency_cm-1": -132, "symmetry": "Au", "allowed_in": "infrared", "gruneisen_parameter": null, "slope_cm-1_per_GPa": null, "kinetic_energy_and_motion": "H 99%; turns BH₄ groups"}, {"frequency_cm-1": -104, "symmetry": "Bg", "allowed_in": "Raman", "gruneisen_parameter": null, "slope_cm-1_per_GPa": null, "kinetic_energy_and_motion": "H 99%; turns BH₄ groups"}, {"frequency_cm-1": 29, "symmetry": "Eg", "allowed_in": "Raman", "gruneisen_parameter": null, "slope_cm-1_per_GPa": null, "kinetic_energy_and_motion": "Cs 91%"}, {"frequency_cm-1": 40, "symmetry": "Eu", "allowed_in": "infrared", "gruneisen_parameter": null, "slope_cm-1_per_GPa": null, "kinetic_energy_and_motion": "Cs 44%, B 25%, Y 21%"}, {"frequency_cm-1": 43, "symmetry": "Bg", "allowed_in": "Raman", "gruneisen_parameter": null, "slope_cm-1_per_GPa": null, "kinetic_energy_and_motion": "Cs 82%"}, {"frequency_cm-1": 46, "symmetry": "Au", "allowed_in": "infrared", "gruneisen_parameter": null, "slope_cm-1_per_GPa": null, "kinetic_energy_and_motion": "Cs 51%, Y 36%"}, {"frequency_cm-1": 62, "symmetry": "Bg", "allowed_in": "Raman", "gruneisen_parameter": null, "slope_cm-1_per_GPa": null, "kinetic_energy_and_motion": "Y 59%, Cs 18%, B 17%"}, {"frequency_cm-1": 65, "symmetry": "Eg", "allowed_in": "Raman", "gruneisen_parameter": null, "slope_cm-1_per_GPa": null, "kinetic_energy_and_motion": "Y 53%, B 25%, H 16%"}, {"frequency_cm-1": 67, "symmetry": "Eu", "allowed_in": "infrared", "gruneisen_parameter": null, "slope_cm-1_per_GPa": null, "kinetic_energy_and_motion": "B 51%, H 33%; shifts BH₄ groups"}, {"frequency_cm-1": 85, "symmetry": "Eg", "allowed_in": "Raman", "gruneisen_parameter": null, "slope_cm-1_per_GPa": null, "kinetic_energy_and_motion": "B 47%, H 40%; shifts BH₄ groups"}, {"frequency_cm-1": 95, "symmetry": "Ag", "allowed_in": "Raman", "gruneisen_parameter": null, "slope_cm-1_per_GPa": null, "kinetic_energy_and_motion": "B 72%, H 28%; shifts BH₄ groups"}, {"frequency_cm-1": 123, "symmetry": "Bu", "allowed_in": "neither Raman nor infrared", "gruneisen_parameter": null, "slope_cm-1_per_GPa": null, "kinetic_energy_and_motion": "B 69%, H 31%; shifts BH₄ groups"}, {"frequency_cm-1": 139, "symmetry": "Au", "allowed_in": "infrared", "gruneisen_parameter": null, "slope_cm-1_per_GPa": null, "kinetic_energy_and_motion": "B 61%, H 25%; shifts BH₄ groups"}, {"frequency_cm-1": 146, "symmetry": "Eg", "allowed_in": "Raman", "gruneisen_parameter": null, "slope_cm-1_per_GPa": null, "kinetic_energy_and_motion": "H 75%, B 20%; turns BH₄ groups"}, {"frequency_cm-1": 151, "symmetry": "Eu", "allowed_in": "infrared", "gruneisen_parameter": null, "slope_cm-1_per_GPa": null, "kinetic_energy_and_motion": "H 89%; turns BH₄ groups"}, {"frequency_cm-1": 155, "symmetry": "Ag", "allowed_in": "Raman", "gruneisen_parameter": null, "slope_cm-1_per_GPa": null, "kinetic_energy_and_motion": "B 72%, H 28%; shifts BH₄ groups"}, {"frequency_cm-1": 159, "symmetry": "Bg", "allowed_in": "Raman", "gruneisen_parameter": null, "slope_cm-1_per_GPa": null, "kinetic_energy_and_motion": "B 65%, H 26%; shifts BH₄ groups"}, {"frequency_cm-1": 168, "symmetry": "Bu", "allowed_in": "neither Raman nor infrared", "gruneisen_parameter": null, "slope_cm-1_per_GPa": null, "kinetic_energy_and_motion": "B 68%, H 32%; shifts BH₄ groups"}, {"frequency_cm-1": 173, "symmetry": "Eu", "allowed_in": "infrared", "gruneisen_parameter": null, "slope_cm-1_per_GPa": null, "kinetic_energy_and_motion": "B 58%, H 24%, Y 18%; shifts BH₄ groups"}, {"frequency_cm-1": 174, "symmetry": "Bu", "allowed_in": "neither Raman nor infrared", "gruneisen_parameter": null, "slope_cm-1_per_GPa": null, "kinetic_energy_and_motion": "H 92%; turns BH₄ groups"}, {"frequency_cm-1": 181, "symmetry": "Bg", "allowed_in": "Raman", "gruneisen_parameter": null, "slope_cm-1_per_GPa": null, "kinetic_energy_and_motion": "B 72%, H 28%; shifts BH₄ groups"}, {"frequency_cm-1": 190, "symmetry": "Eg", "allowed_in": "Raman", "gruneisen_parameter": null, "slope_cm-1_per_GPa": null, "kinetic_energy_and_motion": "B 63%, H 28%; shifts BH₄ groups"}, {"frequency_cm-1": 192, "symmetry": "Ag", "allowed_in": "Raman", "gruneisen_parameter": null, "slope_cm-1_per_GPa": null, "kinetic_energy_and_motion": "H 100%; turns BH₄ groups"}, {"frequency_cm-1": 203, "symmetry": "Au", "allowed_in": "infrared", "gruneisen_parameter": null, "slope_cm-1_per_GPa": null, "kinetic_energy_and_motion": "B 72%, H 28%; shifts BH₄ groups"}, {"frequency_cm-1": 406, "symmetry": "Au", "allowed_in": "infrared", "gruneisen_parameter": null, "slope_cm-1_per_GPa": null, "kinetic_energy_and_motion": "B 59%, H 24%, Y 18%; shifts BH₄ groups"}, {"frequency_cm-1": 414, "symmetry": "Eg", "allowed_in": "Raman", "gruneisen_parameter": null, "slope_cm-1_per_GPa": null, "kinetic_energy_and_motion": "B 55%, H 27%, Y 18%; shifts BH₄ groups"}, {"frequency_cm-1": 416, "symmetry": "Eu", "allowed_in": "infrared", "gruneisen_parameter": null, "slope_cm-1_per_GPa": null, "kinetic_energy_and_motion": "B 56%, H 24%, Y 20%; shifts BH₄ groups"}, {"frequency_cm-1": 433, "symmetry": "Bg", "allowed_in": "Raman", "gruneisen_parameter": null, "slope_cm-1_per_GPa": null, "kinetic_energy_and_motion": "B 62%, H 22%, Y 16%; shifts BH₄ groups"}, {"frequency_cm-1": 435, "symmetry": "Bu", "allowed_in": "neither Raman nor infrared", "gruneisen_parameter": null, "slope_cm-1_per_GPa": null, "kinetic_energy_and_motion": "B 57%, H 43%; shifts BH₄ groups"}, {"frequency_cm-1": 451, "symmetry": "Ag", "allowed_in": "Raman", "gruneisen_parameter": null, "slope_cm-1_per_GPa": null, "kinetic_energy_and_motion": "B 70%, H 30%; shifts BH₄ groups"}, {"frequency_cm-1": 470, "symmetry": "Eg", "allowed_in": "Raman", "gruneisen_parameter": null, "slope_cm-1_per_GPa": null, "kinetic_energy_and_motion": "H 92%; turns BH₄ groups"}, {"frequency_cm-1": 474, "symmetry": "Eu", "allowed_in": "infrared", "gruneisen_parameter": null, "slope_cm-1_per_GPa": null, "kinetic_energy_and_motion": "H 94%; turns BH₄ groups"}, {"frequency_cm-1": 476, "symmetry": "Bu", "allowed_in": "neither Raman nor infrared", "gruneisen_parameter": null, "slope_cm-1_per_GPa": null, "kinetic_energy_and_motion": "H 76%, B 24%; turns BH₄ groups"}, {"frequency_cm-1": 480, "symmetry": "Ag", "allowed_in": "Raman", "gruneisen_parameter": null, "slope_cm-1_per_GPa": null, "kinetic_energy_and_motion": "H 89%; turns BH₄ groups"}, {"frequency_cm-1": 504, "symmetry": "Au", "allowed_in": "infrared", "gruneisen_parameter": null, "slope_cm-1_per_GPa": null, "kinetic_energy_and_motion": "H 95%; turns BH₄ groups"}, {"frequency_cm-1": 504, "symmetry": "Eg", "allowed_in": "Raman", "gruneisen_parameter": null, "slope_cm-1_per_GPa": null, "kinetic_energy_and_motion": "H 92%; turns BH₄ groups"}, {"frequency_cm-1": 510, "symmetry": "Bg", "allowed_in": "Raman", "gruneisen_parameter": null, "slope_cm-1_per_GPa": null, "kinetic_energy_and_motion": "H 93%; turns BH₄ groups"}, {"frequency_cm-1": 510, "symmetry": "Eu", "allowed_in": "infrared", "gruneisen_parameter": null, "slope_cm-1_per_GPa": null, "kinetic_energy_and_motion": "H 93%; turns BH₄ groups"}, {"frequency_cm-1": 522, "symmetry": "Au", "allowed_in": "infrared", "gruneisen_parameter": null, "slope_cm-1_per_GPa": null, "kinetic_energy_and_motion": "H 93%; turns BH₄ groups"}, {"frequency_cm-1": 523, "symmetry": "Bu", "allowed_in": "neither Raman nor infrared", "gruneisen_parameter": null, "slope_cm-1_per_GPa": null, "kinetic_energy_and_motion": "H 97%; turns BH₄ groups"}, {"frequency_cm-1": 526, "symmetry": "Ag", "allowed_in": "Raman", "gruneisen_parameter": null, "slope_cm-1_per_GPa": null, "kinetic_energy_and_motion": "H 96%; turns BH₄ groups"}, {"frequency_cm-1": 529, "symmetry": "Bg", "allowed_in": "Raman", "gruneisen_parameter": null, "slope_cm-1_per_GPa": null, "kinetic_energy_and_motion": "H 96%; turns BH₄ groups"}, {"frequency_cm-1": 1089, "symmetry": "Ag", "allowed_in": "Raman", "gruneisen_parameter": null, "slope_cm-1_per_GPa": null, "kinetic_energy_and_motion": "H 85%; bends BH₄ groups"}, {"frequency_cm-1": 1091, "symmetry": "Bu", "allowed_in": "neither Raman nor infrared", "gruneisen_parameter": null, "slope_cm-1_per_GPa": null, "kinetic_energy_and_motion": "H 85%; bends BH₄ groups"}, {"frequency_cm-1": 1091, "symmetry": "Eu", "allowed_in": "infrared", "gruneisen_parameter": null, "slope_cm-1_per_GPa": null, "kinetic_energy_and_motion": "H 85%; bends BH₄ groups"}, {"frequency_cm-1": 1093, "symmetry": "Bg", "allowed_in": "Raman", "gruneisen_parameter": null, "slope_cm-1_per_GPa": null, "kinetic_energy_and_motion": "H 86%; bends BH₄ groups"}, {"frequency_cm-1": 1094, "symmetry": "Au", "allowed_in": "infrared", "gruneisen_parameter": null, "slope_cm-1_per_GPa": null, "kinetic_energy_and_motion": "H 86%; bends BH₄ groups"}, {"frequency_cm-1": 1095, "symmetry": "Eg", "allowed_in": "Raman", "gruneisen_parameter": null, "slope_cm-1_per_GPa": null, "kinetic_energy_and_motion": "H 85%; bends BH₄ groups"}, {"frequency_cm-1": 1103, "symmetry": "Bu", "allowed_in": "neither Raman nor infrared", "gruneisen_parameter": null, "slope_cm-1_per_GPa": null, "kinetic_energy_and_motion": "H 85%; bends BH₄ groups"}, {"frequency_cm-1": 1104, "symmetry": "Ag", "allowed_in": "Raman", "gruneisen_parameter": null, "slope_cm-1_per_GPa": null, "kinetic_energy_and_motion": "H 85%; bends BH₄ groups"}, {"frequency_cm-1": 1110, "symmetry": "Eu", "allowed_in": "infrared", "gruneisen_parameter": null, "slope_cm-1_per_GPa": null, "kinetic_energy_and_motion": "H 85%; bends BH₄ groups"}, {"frequency_cm-1": 1114, "symmetry": "Eg", "allowed_in": "Raman", "gruneisen_parameter": null, "slope_cm-1_per_GPa": null, "kinetic_energy_and_motion": "H 86%; bends BH₄ groups"}, {"frequency_cm-1": 1116, "symmetry": "Au", "allowed_in": "infrared", "gruneisen_parameter": null, "slope_cm-1_per_GPa": null, "kinetic_energy_and_motion": "H 85%; bends BH₄ groups"}, {"frequency_cm-1": 1116, "symmetry": "Bg", "allowed_in": "Raman", "gruneisen_parameter": null, "slope_cm-1_per_GPa": null, "kinetic_energy_and_motion": "H 86%; bends BH₄ groups"}, {"frequency_cm-1": 1194, "symmetry": "Au", "allowed_in": "infrared", "gruneisen_parameter": null, "slope_cm-1_per_GPa": null, "kinetic_energy_and_motion": "H 84%, B 16%; bends BH₄ groups"}, {"frequency_cm-1": 1198, "symmetry": "Eu", "allowed_in": "infrared", "gruneisen_parameter": null, "slope_cm-1_per_GPa": null, "kinetic_energy_and_motion": "H 85%, B 15%; bends BH₄ groups"}, {"frequency_cm-1": 1201, "symmetry": "Bg", "allowed_in": "Raman", "gruneisen_parameter": null, "slope_cm-1_per_GPa": null, "kinetic_energy_and_motion": "H 85%; bends BH₄ groups"}, {"frequency_cm-1": 1203, "symmetry": "Eg", "allowed_in": "Raman", "gruneisen_parameter": null, "slope_cm-1_per_GPa": null, "kinetic_energy_and_motion": "H 85%, B 15%; bends BH₄ groups"}, {"frequency_cm-1": 1229, "symmetry": "Bu", "allowed_in": "neither Raman nor infrared", "gruneisen_parameter": null, "slope_cm-1_per_GPa": null, "kinetic_energy_and_motion": "H 87%; bends BH₄ groups"}, {"frequency_cm-1": 1232, "symmetry": "Ag", "allowed_in": "Raman", "gruneisen_parameter": null, "slope_cm-1_per_GPa": null, "kinetic_energy_and_motion": "H 88%; bends BH₄ groups"}, {"frequency_cm-1": 1261, "symmetry": "Ag", "allowed_in": "Raman", "gruneisen_parameter": null, "slope_cm-1_per_GPa": null, "kinetic_energy_and_motion": "H 100%; bends BH₄ groups"}, {"frequency_cm-1": 1264, "symmetry": "Bu", "allowed_in": "neither Raman nor infrared", "gruneisen_parameter": null, "slope_cm-1_per_GPa": null, "kinetic_energy_and_motion": "H 100%; bends BH₄ groups"}, {"frequency_cm-1": 1265, "symmetry": "Eu", "allowed_in": "infrared", "gruneisen_parameter": null, "slope_cm-1_per_GPa": null, "kinetic_energy_and_motion": "H 100%; bends BH₄ groups"}, {"frequency_cm-1": 1266, "symmetry": "Eg", "allowed_in": "Raman", "gruneisen_parameter": null, "slope_cm-1_per_GPa": null, "kinetic_energy_and_motion": "H 100%; bends BH₄ groups"}, {"frequency_cm-1": 1281, "symmetry": "Bg", "allowed_in": "Raman", "gruneisen_parameter": null, "slope_cm-1_per_GPa": null, "kinetic_energy_and_motion": "H 100%; bends BH₄ groups"}, {"frequency_cm-1": 1283, "symmetry": "Ag", "allowed_in": "Raman", "gruneisen_parameter": null, "slope_cm-1_per_GPa": null, "kinetic_energy_and_motion": "H 100%; bends BH₄ groups"}, {"frequency_cm-1": 1284, "symmetry": "Eu", "allowed_in": "infrared", "gruneisen_parameter": null, "slope_cm-1_per_GPa": null, "kinetic_energy_and_motion": "H 100%; bends BH₄ groups"}, {"frequency_cm-1": 1284, "symmetry": "Bu", "allowed_in": "neither Raman nor infrared", "gruneisen_parameter": null, "slope_cm-1_per_GPa": null, "kinetic_energy_and_motion": "H 100%; bends BH₄ groups"}, {"frequency_cm-1": 1285, "symmetry": "Au", "allowed_in": "infrared", "gruneisen_parameter": null, "slope_cm-1_per_GPa": null, "kinetic_energy_and_motion": "H 100%; bends BH₄ groups"}, {"frequency_cm-1": 1285, "symmetry": "Eg", "allowed_in": "Raman", "gruneisen_parameter": null, "slope_cm-1_per_GPa": null, "kinetic_energy_and_motion": "H 100%; bends BH₄ groups"}, {"frequency_cm-1": 1285, "symmetry": "Bg", "allowed_in": "Raman", "gruneisen_parameter": null, "slope_cm-1_per_GPa": null, "kinetic_energy_and_motion": "H 100%; bends BH₄ groups"}, {"frequency_cm-1": 1287, "symmetry": "Au", "allowed_in": "infrared", "gruneisen_parameter": null, "slope_cm-1_per_GPa": null, "kinetic_energy_and_motion": "H 100%; bends BH₄ groups"}, {"frequency_cm-1": 2299, "symmetry": "Au", "allowed_in": "infrared", "gruneisen_parameter": null, "slope_cm-1_per_GPa": null, "kinetic_energy_and_motion": "H 98%; stretches B–H"}, {"frequency_cm-1": 2299, "symmetry": "Eu", "allowed_in": "infrared", "gruneisen_parameter": null, "slope_cm-1_per_GPa": null, "kinetic_energy_and_motion": "H 95%; stretches B–H"}, {"frequency_cm-1": 2299, "symmetry": "Eg", "allowed_in": "Raman", "gruneisen_parameter": null, "slope_cm-1_per_GPa": null, "kinetic_energy_and_motion": "H 96%; stretches B–H"}, {"frequency_cm-1": 2306, "symmetry": "Ag", "allowed_in": "Raman", "gruneisen_parameter": null, "slope_cm-1_per_GPa": null, "kinetic_energy_and_motion": "H 95%; stretches B–H"}, {"frequency_cm-1": 2309, "symmetry": "Bu", "allowed_in": "neither Raman nor infrared", "gruneisen_parameter": null, "slope_cm-1_per_GPa": null, "kinetic_energy_and_motion": "H 97%; stretches B–H"}, {"frequency_cm-1": 2310, "symmetry": "Bg", "allowed_in": "Raman", "gruneisen_parameter": null, "slope_cm-1_per_GPa": null, "kinetic_energy_and_motion": "H 98%; stretches B–H"}, {"frequency_cm-1": 2317, "symmetry": "Bu", "allowed_in": "neither Raman nor infrared", "gruneisen_parameter": null, "slope_cm-1_per_GPa": null, "kinetic_energy_and_motion": "H 92%; stretches B–H antisymmetrically"}, {"frequency_cm-1": 2318, "symmetry": "Eu", "allowed_in": "infrared", "gruneisen_parameter": null, "slope_cm-1_per_GPa": null, "kinetic_energy_and_motion": "H 94%; stretches B–H"}, {"frequency_cm-1": 2323, "symmetry": "Eg", "allowed_in": "Raman", "gruneisen_parameter": null, "slope_cm-1_per_GPa": null, "kinetic_energy_and_motion": "H 94%; stretches B–H"}, {"frequency_cm-1": 2327, "symmetry": "Ag", "allowed_in": "Raman", "gruneisen_parameter": null, "slope_cm-1_per_GPa": null, "kinetic_energy_and_motion": "H 93%; stretches B–H antisymmetrically"}, {"frequency_cm-1": 2330, "symmetry": "Au", "allowed_in": "infrared", "gruneisen_parameter": null, "slope_cm-1_per_GPa": null, "kinetic_energy_and_motion": "H 92%; stretches B–H antisymmetrically"}, {"frequency_cm-1": 2338, "symmetry": "Ag", "allowed_in": "Raman", "gruneisen_parameter": null, "slope_cm-1_per_GPa": null, "kinetic_energy_and_motion": "H 93%; stretches B–H"}, {"frequency_cm-1": 2342, "symmetry": "Bu", "allowed_in": "neither Raman nor infrared", "gruneisen_parameter": null, "slope_cm-1_per_GPa": null, "kinetic_energy_and_motion": "H 92%; stretches B–H antisymmetrically"}, {"frequency_cm-1": 2344, "symmetry": "Bg", "allowed_in": "Raman", "gruneisen_parameter": null, "slope_cm-1_per_GPa": null, "kinetic_energy_and_motion": "H 91%; stretches B–H antisymmetrically"}, {"frequency_cm-1": 2347, "symmetry": "Eu", "allowed_in": "infrared", "gruneisen_parameter": null, "slope_cm-1_per_GPa": null, "kinetic_energy_and_motion": "H 92%; stretches B–H antisymmetrically"}, {"frequency_cm-1": 2349, "symmetry": "Bg", "allowed_in": "Raman", "gruneisen_parameter": null, "slope_cm-1_per_GPa": null, "kinetic_energy_and_motion": "H 92%; stretches B–H antisymmetrically"}, {"frequency_cm-1": 2352, "symmetry": "Au", "allowed_in": "infrared", "gruneisen_parameter": null, "slope_cm-1_per_GPa": null, "kinetic_energy_and_motion": "H 92%; stretches B–H antisymmetrically"}, {"frequency_cm-1": 2358, "symmetry": "Eg", "allowed_in": "Raman", "gruneisen_parameter": null, "slope_cm-1_per_GPa": null, "kinetic_energy_and_motion": "H 91%; stretches B–H antisymmetrically"}, {"frequency_cm-1": 2571, "symmetry": "Eu", "allowed_in": "infrared", "gruneisen_parameter": null, "slope_cm-1_per_GPa": null, "kinetic_energy_and_motion": "H 91%; stretches B–H antisymmetrically"}, {"frequency_cm-1": 2573, "symmetry": "Au", "allowed_in": "infrared", "gruneisen_parameter": null, "slope_cm-1_per_GPa": null, "kinetic_energy_and_motion": "H 91%; stretches B–H antisymmetrically"}, {"frequency_cm-1": 2579, "symmetry": "Bu", "allowed_in": "neither Raman nor infrared", "gruneisen_parameter": null, "slope_cm-1_per_GPa": null, "kinetic_energy_and_motion": "H 91%; stretches B–H antisymmetrically"}, {"frequency_cm-1": 2581, "symmetry": "Bg", "allowed_in": "Raman", "gruneisen_parameter": null, "slope_cm-1_per_GPa": null, "kinetic_energy_and_motion": "H 91%; stretches B–H antisymmetrically"}, {"frequency_cm-1": 2581, "symmetry": "Eg", "allowed_in": "Raman", "gruneisen_parameter": null, "slope_cm-1_per_GPa": null, "kinetic_energy_and_motion": "H 91%; stretches B–H antisymmetrically"}, {"frequency_cm-1": 2586, "symmetry": "Ag", "allowed_in": "Raman", "gruneisen_parameter": null, "slope_cm-1_per_GPa": null, "kinetic_energy_and_motion": "H 91%; stretches B–H antisymmetrically"}], "bulk_modulus_GPa": 8.3, "percent_change_of_axes_for_1_percent_of_volume": {"a": 0.34, "c": 0.32}}, "ground_state": {"method": "r²SCAN", "program": "dft", "energy_above_hull_meV_per_atom": 0, "magnetic_order": "none"}, "notes_on_the_results": {"notes": ["An imaginary frequency means that in r²SCAN the crystal would distort along that vibration. Moving the atoms along the vibration at 132i cm⁻¹ would lower the space group to I4_1.", "No shift counts as a value, since the structure is unstable as calculated.", "Its harmonic spectrum, by frozen waves, has a mode of 133i cm⁻¹ at Γ, so the crystal may distort at 0 K, and all of this is for the undistorted structure."]}, "run_times": {"this_property": ["r²SCAN relaxation in a fixed cell, 7 runs (44 atoms, 75 k-points): from 8 s (1 step) to 26 s (5 steps) on 16 vCPUs (AMD EPYC), summing to 97 s.", "r²SCAN DFPT Γ-point phonons with their ground state, 3 runs (44 atoms, 3×3×3 k-mesh): 50 to 66 s each on 16 vCPUs (Intel Xeon), summing to 2.9 min.", "Together these used 72 vCPU-minutes."]}}